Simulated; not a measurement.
{"formula": "NiRh6Ga", "space_group": "C2/m", "property": "orbital make-up of the electronic states", "method": {"name": "r²SCAN, with Löwdin's projections of the states", "program": "our DFT code", "known_error": "In our tests on 61 crystals, our DFT code and VASP agreed within 0.05 eV on a centre and 1 point on a share nine times in ten, but another choice of orbitals often changes a share by 10 to 60% of itself, and typically moves a centre by 0.1 eV, or by 0.3 for an early metal's d and 0.7 for a metal's p."}, "notes": ["Our DFT code projects the states on free atoms' orbitals, made orthogonal by Löwdin's method, and our own script averages over energy, so counts and shares are approximate.", "A shell's centre is the mean energy of the middle 80% of its filled states, over all its element's atoms, and its marks are the means around their 10% and 90% points. Its count includes its share of the bonds, so a formally empty shell has one too.", "Energies are from the Fermi level, and states are counted down to −12 eV, or −17 for Ga 4s and Ga 4p. A shell may have gaps between its marks, so its centre is a mean and needn't be a level. Weight in a distant band can pull a mark far out, and the centre too.", "Densities of states are of both spins, and are converged to about 5%, except beside narrow peaks and in dips. Those at the Fermi level are averaged over about 0.1 eV, so beside a steep edge they take in its tail.", "The rest of the states lies in shells that aren't named, such as most elements' outer s, or in no orbital, as between the atoms. Most metals' empty p shells aren't projected on, so their neighbours' counts and shares take in part of that weight.", "The remaining notes are on the crystal's structure and ground state.", "r²SCAN can give a metal moments that are too large, or that the real one lacks, and can choose the wrong order."], "caution": "The crystal's structure or ground state is in some doubt; see the notes after the results.", "values": {"filled_shells": {"Ni 3d": {"electrons_per_atom": 8.7, "centre_eV": -2.16, "lower_mark_eV": -4.3, "upper_mark_eV": -0.6}, "Rh 4d": {"electrons_per_atom": 8.2, "centre_eV": -3.0, "lower_mark_eV": -5.3, "upper_mark_eV": -0.7}, "Ga 4s": {"electrons_per_atom": 1.1, "centre_eV": -7.57, "lower_mark_eV": -9.0, "upper_mark_eV": -2.2}, "Ga 4p": {"electrons_per_atom": 2.2, "centre_eV": -4.16, "lower_mark_eV": -6.2, "upper_mark_eV": -1.4}}, "states_at_the_fermi_level_per_eV_per_atom": 0.9, "mean_states_per_eV_per_atom_in_ranges_from_the_fermi_level": {"−1.5 to 0 eV": 1.34, "−0.3 to 0 eV": 0.84, "0 to 0.3 eV": 1.02, "0 to 1.5 eV": 0.82}, "shares_at_the_fermi_level_percent": {"Rh 4d": 77, "Ni 3d": 17, "Ga 4p": 2, "the rest": 4}, "states_at_the_fermi_level_per_eV_per_atom_of_its_element": {"Ni 3d": 1.23, "Rh 4d": 0.92, "Ga 4s": 0.027, "Ga 4p": 0.13}}, "structure": {"cell": {"a": 8.392, "b": 3.786, "c": 7.567, "beta": 116.84}, "sites": [["Ni", "2a", 0, 0, 0], ["Rh", "4i", 0.2512, 0, 0.3741], ["Rh", "4i", 0.2484, 0, 0.8751], ["Rh", "4i", 0.4991, 0, 0.7567], ["Ga", "2c", 0, 0, 0.5]], "relaxed_in": "r²SCAN", "starting_structure": "a calculated one from the Alexandria database"}, "ground_state": {"method": "r²SCAN", "program": "our DFT code", "energy_above_hull_meV_per_atom": 44, "magnetic_order": "ferromagnetic", "kind_of_order_is_decided_in_this_method": false}, "notes_on_the_results": {"notes": ["Within 1.5 eV of the Fermi level the density of states, per eV and atom and averaged over about 0.1 eV, is highest (1.82) at −1.05 eV. Within 1.5 eV of the Fermi level it is lowest (0.27) at the upper end of that range.", "The remaining notes are on the crystal's structure and ground state.", "The magnetic order is undecided, since the lowest states are too close to rank with confidence."]}, "run_times": {"this_property": ["Our DFT code, r²SCAN single point with density of states (8 atoms, 11×11×11 k-mesh, 19×19×19 k-mesh for the density of states, spin-polarised): 3.8 min on 16 vCPUs (AMD EPYC)."]}}